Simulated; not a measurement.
{"formula": "BaMnFeF7", "space_group": "C2/c", "property": "magnetic ordering temperature, exchange couplings and magnons", "method": {"name": "r²SCAN+U (U = 1.7 eV on Mn and 2.5 eV on Fe) fit to collinear orders' energies, with a classical Monte Carlo", "program": "The DFT code and UppASD 6.0.2", "known_error": "On oxides and fluorides with a U it was mostly too low, and came within a quarter of the measured ordering temperature for 7 of 9 in our first test but only 1 of 11 in a second, where it gave 0.1 to 2 times the measured one, and it was far too high for a ferromagnetic iodide."}, "notes": ["The couplings are from the energies of collinear orders, with the relaxed crystal held. 14 runs were made, in cells of up to 80 atoms. The k-meshes have 12 to 24 points.", "The Curie–Weiss temperature is much rougher than an ordering temperature, and can have the wrong sign where couplings compete.", "A coupling's neighbours are the number of such pairs that an atom of its first site has, on average.", "With the same couplings, quantum spins S would have mean-field and Curie–Weiss temperatures (S + 1)/S times as large as these classical ones.", "With a U the couplings and magnons may still be too strong. Classical spins order too low, which can hide that in the temperature.", "An element's sites are numbered as they come in the structure.", "The remaining notes are on the crystal's structure and ground state.", "In our tests on five chlorides and bromides, the gap in r²SCAN with a U was up to 1.5 eV too narrow. We have tested no fluoride, whose gap may be several eV too narrow.", "r²SCAN+U can choose the wrong magnetic order, or give one to a crystal that really has none."], "caution": "Some of these results are doubtful; see the notes after them.", "values": {"curie_temperature_K": 45, "mean_field_temperature_K": 146, "curie_weiss_temperature_K": -166, "model_keeps_the_order": true, "magnon_bandwidth_meV": 17, "mean_spins_with_what_they_induce_μB": {"Mn1": 5.0, "Mn2": 5.0, "Fe": 5.0}, "chief_couplings": [{"pair": "Mn2–Fe", "distance_Å": 3.44, "neighbours": 2, "spins": "opposed", "J_meV": -4.3}, {"pair": "Mn2–Fe", "distance_Å": 3.77, "neighbours": 2, "spins": "opposed", "J_meV": -9.4}, {"pair": "Mn1–Fe", "distance_Å": 3.64, "neighbours": 2, "spins": "opposed", "J_meV": -17.4}, {"pair": "Mn1–Fe", "distance_Å": 3.64, "neighbours": 2, "spins": "opposed", "J_meV": -8.1}, {"pair": "Mn1–Mn2", "distance_Å": 3.69, "neighbours": 2, "spins": "parallel", "J_meV": -3.2}, {"pair": "Fe–Fe", "distance_Å": 4.98, "neighbours": 1, "spins": "parallel", "J_meV": -1.3}]}, "structure": {"cell": {"a": 13.796, "b": 5.317, "c": 14.74, "beta": 90.86}, "sites": [["Ba", "8f", 0.1905, 0.4537, 0.121], ["Mn", "4a", 0, 0, 0], ["Mn", "4e", 0, 0.9577, 0.25], ["Fe", "8f", 0.1184, 0.5001, 0.3742], ["F", "8f", 0.008, 0.3785, 0.6607], ["F", "8f", 0.0539, 0.0952, 0.1279], ["F", "8f", 0.0803, 0.3288, 0.4837], ["F", "8f", 0.1201, 0.2123, 0.2957], ["F", "8f", 0.1286, 0.1956, 0.9533], ["F", "8f", 0.1682, 0.2887, 0.7767], ["F", "8f", 0.25, 0.0612, 0.5869]], "relaxed_in": "r²SCAN+U (U = 1.7 eV on Mn and 2.5 eV on Fe)", "starting_structure": "a measured one from the Crystallography Open Database"}, "ground_state": {"method": "r²SCAN+U", "program": "dft", "energy_above_hull_meV_per_atom": 0, "magnetic_order": "ferrimagnetic"}, "notes_on_the_results": {"notes": ["They are fitted to E = −Σ J e·e over pairs of unit vectors, so a positive J favours parallel spins. There are 8 couplings, out to 5.6 Å, which take in those of longer bonds. Of the couplings, 2 are too small to tell from none, and taken as none. The fit has no separate term for 3 bonds within that reach, the shortest at 5.32 Å, so their couplings are either missing or taken in by others. The fit misses the energies by 0.14 meV per spin, where those energies span 39 meV per spin.", "All of one atom's couplings add up to: Mn1 +44.7, Mn2 +21.0, Fe +37.9 meV. In such a sum each counts as positive where it favours this order. In the model, parallel spins lie 39 meV per spin above this order, with the structure held.", "In the model this order is stable against every small turn, so no spiral, canting or other order lies lower.", "In one direction its order has next to no stiffness, since its layers or chains are hardly coupled or since couplings cancel, and a lone layer or chain of such spins never quite orders. So the Monte Carlo's figure is only an estimate: the temperature at which the order spreads across the finite sample that was simulated, or across one of its layers. Whether and where the real crystal orders would depend on its anisotropy and on quantum fluctuations, which are left out.", "The magnons are from linear spin-wave theory without anisotropy, and long waves travel at 5.4 km/s in the fastest direction. The long waves' speed in the slowest direction couldn't be settled."]}, "run_times": {"this_property": ["r²SCAN+U single point, 14 runs (spin-polarised): from 20 s (40 atoms, 24 k-points) to 38 s (80 atoms, 12 k-points) on 16 vCPUs (AMD EPYC), summing to 6.9 min.", "UppASD, classical Heisenberg Monte Carlo temperature scan with the model's ground state and spin waves (8 spins and 22 couplings per cell, supercells of some thousands of spins): 23 s on 16 vCPUs (AMD EPYC).", "Together these used 1.9 vCPU-hours."]}}